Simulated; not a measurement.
{"formula": "Cu4Zn3Al", "space_group": "I4/mmm", "property": "electric field gradients and quadrupole couplings", "method": {"name": "r²SCAN", "program": "dft", "known_error": "In our tests on 74 crystals, 83 quadrupole couplings of various elements lay typically 10% from the measured ones, and within 25% four times in five, though small ones can be far off."}, "notes": ["The gradients are for atoms at rest. Vzz is the tensor's principal value of largest size. A coupling is the size of eQVzz/h, for the isotope's tabulated quadrupole moment Q (Stone, IAEA, INDC(NDS)-0833, 2021). A site's number counts its element's sites in the structure's order."], "caution": "Some of these results are doubtful; see the notes after them.", "structure": {"cell": {"a": 4.141, "c": 11.703}, "sites": [["Cu", "8g", 0, 0.5, 0.1252], ["Zn", "2a", 0, 0, 0], ["Zn", "4e", 0, 0, 0.25], ["Al", "2b", 0, 0, 0.5]], "relaxed_in": "r²SCAN", "starting_structure": "a calculated one from the Alexandria database"}, "values": {"sites": {"Cu": {"Vzz_1e21_V_per_m2": -0.59, "asymmetry": 1.0, "isotope": "63Cu", "quadrupole_coupling_size_MHz": 3.14, "highest_NQR_line_MHz": 1.81}, "Zn1": {"Vzz_1e21_V_per_m2": -0.07, "asymmetry": 0.0, "isotope": "67Zn", "quadrupole_coupling_size_MHz": 0.218, "highest_NQR_line_MHz": 0.065}, "Zn2": {"Vzz_1e21_V_per_m2": null}, "Al": {"Vzz_1e21_V_per_m2": -0.07, "asymmetry": 0.0, "isotope": "27Al", "quadrupole_coupling_size_MHz": 0.239, "highest_NQR_line_MHz": 0.072}}}, "ground_state": {"method": "r²SCAN", "program": "dft", "energy_above_hull_meV_per_atom": 18, "magnetic_order": "none"}, "notes_on_the_results": {"notes": ["In 10²¹ V/m², Vzz comes out as +0.09 (asymmetry 0.00) at Zn2. That isn't given as a value, since it changes much with the k-points.", "At Cu, a coarser mesh of k-points changes the gradient by 15%.", "By Löwdin's projections, Cu's d orbitals hold 9.79 electrons, and dxy + dx²−y² − (dxz + dyz)/2 − dz² is −0.02, with z along the axis of Vzz. These counts move charge from anions to cations, so they compare only between sites with like neighbours, and to about 0.03 electron. A positive imbalance makes Vzz more positive, but uneven p orbitals, which aren't counted, often outweigh it.", "At Zn1 and Al, a coarser mesh of k-points may change the gradient by up to a quarter, or by 0.04 × 10²¹ V/m² where it is small.", "Where the asymmetry is near 1, Vzz's sign and axis say little."]}, "run_times": {"this_property": ["r²SCAN single point with electric field gradients (8 atoms, 4,000 k-points): 15 s on 16 vCPUs (AMD EPYC).", "r²SCAN single point with electric field gradients (8 atoms, 1,944 k-points): 27 s on 4 vCPUs (AMD EPYC).", "r²SCAN single point (8 atoms, 864 k-points): 21 s on 4 vCPUs (AMD EPYC).", "Together these used 7.2 vCPU-minutes."]}}